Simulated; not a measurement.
{"series": "La on C's site in different crystals", "what_changes": "the host, in order of its band gap", "about": "These values are gathered from the members' own records, and the series may have further members that aren't given here. A pair of members is compared in the methods that have both. The methods disagree on it if two put it in opposite orders, each by more than any stated margin, and it's otherwise too close to tell if one is within that margin. Signs are counted likewise. A percentage is null where the mean size is within the margin. Agreement between methods doesn't show that they're right.", "quantities": [{"quantity": "the donor level, at which it stops being positive, in eV below the conduction-band bottom", "methods_and_checks": ["Each member is one guest atom in a supercell at one k-point, corrected for the cell's size, and usually by a larger cell in r²SCAN, which in narrow gaps has four. With VASP its structures were searched for in PBEsol and relaxed in r²SCAN, with rVV10 where that is named. The hybrids HSE06 and DD-RSH-CAM, in our DFT code, start mainly from those and from each other's, and r²SCAN's levels are set against HSE06's band edges, so the three aren't independent. Spin–orbit coupling is left out. Where an element has several sites, members may be on different ones. A value that isn't settled is left out, and the members' own records have further doubts. On 104 measured levels r²SCAN was 14% of the gap off on average, which passed our mark. It missed on 3d metals on a site and in Ge. On 105 measured levels HSE06 was 13% of the gap off on average, which passed our mark. It missed on 3d metals on a site, on interstitials and in Ge. On 98 measured levels DD-RSH-CAM was 16% of the gap off on average, which passed our mark. It missed on 3d metals on a site, on interstitials, in Ge, on single acceptors, on interstitial hydrogen and on 3d metals. The tests of the method as it's run here weren't blind: the calculation, and our rules for which values count, were refined after results on those cases had been seen, though nothing was fitted to them. In earlier blind tests against measurement, all three passed our mark on hydrogen and missed it on single donors, and r²SCAN passed it on 3d metals and missed it on single acceptors. A level in the gap is never negative, so the tally of signs says nothing here."], "members": [{"member": "SiC (F-43m)", "note": "It is probably shallower than is given in r²SCAN. A spread carrier makes it less sure in HSE06. It isn't settled in DD-RSH-CAM.", "r²SCAN": 0.32, "HSE06": 0.39}, {"member": "SiC (P6_3mc)", "r²SCAN": 1.14, "HSE06": 1.18, "DD-RSH-CAM": 1.26}, {"member": "C (Fd-3m)", "r²SCAN": 3.04, "HSE06": 3.16, "DD-RSH-CAM": 3.27}, {"member": "Si2CN4 (Aea2)", "note": "It isn't settled in r²SCAN. In HSE06 and DD-RSH-CAM a state came from a start with a further trapped hole, which r²SCAN wasn't given.", "HSE06": 3.86, "DD-RSH-CAM": 4.46}], "agreement": {"margin": 0.05, "all methods": {"on_each_member's_sign": {"agree": 4, "disagree": 0}, "on_each_pair's_order": {"agree": 5, "disagree": 0}}, "r²SCAN against HSE06": {"on_each_member's_sign": {"agree": 3, "disagree": 0}, "on_each_pair's_order": {"agree": 3, "disagree": 0}, "mean_difference": -0.0767, "mean_absolute_difference_as_percent_of_the_mean_size": 4.9, "mean_absolute_difference_in_changes_between_members_as_percent_of_their_mean_size": 2.9}, "DD-RSH-CAM against HSE06": {"on_each_member's_sign": {"agree": 3, "disagree": 0}, "on_each_pair's_order": {"agree": 3, "disagree": 0}, "mean_difference": 0.263, "mean_absolute_difference_as_percent_of_the_mean_size": 9.6, "mean_absolute_difference_in_changes_between_members_as_percent_of_their_mean_size": 19.4}}}, {"quantity": "the acceptor level, at which it turns negative, in eV above the valence-band top", "methods_and_checks": ["Each member is one guest atom in a supercell at one k-point, corrected for the cell's size, and usually by a larger cell in r²SCAN, which in narrow gaps has four. With VASP its structures were searched for in PBEsol and relaxed in r²SCAN, with rVV10 where that is named. The hybrids HSE06 and DD-RSH-CAM, in our DFT code, start mainly from those and from each other's, and r²SCAN's levels are set against HSE06's band edges, so the three aren't independent. Spin–orbit coupling is left out. Where an element has several sites, members may be on different ones. A value that isn't settled is left out, and the members' own records have further doubts. On 104 measured levels r²SCAN was 14% of the gap off on average, which passed our mark. It missed on 3d metals on a site and in Ge. On 105 measured levels HSE06 was 13% of the gap off on average, which passed our mark. It missed on 3d metals on a site, on interstitials and in Ge. On 98 measured levels DD-RSH-CAM was 16% of the gap off on average, which passed our mark. It missed on 3d metals on a site, on interstitials, in Ge, on single acceptors, on interstitial hydrogen and on 3d metals. The tests of the method as it's run here weren't blind: the calculation, and our rules for which values count, were refined after results on those cases had been seen, though nothing was fitted to them. In earlier blind tests against measurement, all three passed our mark on hydrogen and missed it on single donors, and r²SCAN passed it on 3d metals and missed it on single acceptors. A level in the gap is never negative, so the tally of signs says nothing here."], "members": [{"member": "SiC (F-43m)", "note": "None was found in r²SCAN and HSE06. It isn't settled in DD-RSH-CAM."}, {"member": "SiC (P6_3mc)", "r²SCAN": 2.34, "HSE06": 2.22, "DD-RSH-CAM": 2.37}, {"member": "C (Fd-3m)", "r²SCAN": 2.91, "HSE06": 2.75, "DD-RSH-CAM": 2.91}, {"member": "Si2CN4 (Aea2)", "note": "It rests on a trapped carrier's orbital in r²SCAN. In HSE06 and DD-RSH-CAM a state came from a start with a further trapped hole, which r²SCAN wasn't given.", "r²SCAN": 2.69, "HSE06": 2.47, "DD-RSH-CAM": 3.68}], "agreement": {"margin": 0.05, "all methods": {"on_each_member's_sign": {"agree": 3, "disagree": 0}, "on_each_pair's_order": {"agree": 2, "disagree": 1}}, "HSE06 against r²SCAN": {"on_each_member's_sign": {"agree": 3, "disagree": 0}, "on_each_pair's_order": {"agree": 3, "disagree": 0}, "mean_difference": -0.167, "mean_absolute_difference_as_percent_of_the_mean_size": 6.3, "mean_absolute_difference_in_changes_between_members_as_percent_of_their_mean_size": 17.5}, "DD-RSH-CAM against r²SCAN": {"on_each_member's_sign": {"agree": 3, "disagree": 0}, "on_each_pair's_order": {"agree": 2, "disagree": 1}, "mean_difference": 0.34, "mean_absolute_difference_as_percent_of_the_mean_size": 12.8, "mean_absolute_difference_in_changes_between_members_as_percent_of_their_mean_size": 173.7}}}, {"quantity": "formation energy from the elements at 0 K, with the Fermi level in mid-gap, in eV", "methods_and_checks": ["The guest comes from its element at 0 K, and any atom that it replaces returns to its own, so no compound limits their chemical potentials. The Fermi level is in the middle of HSE06's gap, and each method has its own lowest charge there. The elements have r²SCAN's structures and magnetic orders in each method, but for weak moments and moves worth under 0.05 eV, and any change that r²SCAN found in a larger supercell is added in each. Unless it's noted otherwise, the r²SCAN and rev-vdW-DF2 values are VASP's, shifted by our DFT code's difference from it on single points in r²SCAN. The HSE06 value comes from the same code and supercells as its levels, with no dispersion forces. The rev-vdW-DF2 value comes from single points in VASP on r²SCAN's structures and spins, at each charge within 0.5 eV of the lowest in r²SCAN. HSE06's and rev-vdW-DF2's formation energies haven't been checked against measurements."], "members": [{"member": "SiC (F-43m)", "note": "HSE06's value rests on elemental La, and a hybrid is poorly suited to a metal with partly filled d bands.", "r²SCAN": 10.28, "HSE06": 10.36, "rev-vdW-DF2": 9.96}, {"member": "SiC (P6_3mc)", "note": "HSE06's value rests on elemental La, and a hybrid is poorly suited to a metal with partly filled d bands.", "r²SCAN": 11.54, "HSE06": 11.74, "rev-vdW-DF2": 11.23}, {"member": "C (Fd-3m)", "note": "HSE06's value rests on elemental La, and a hybrid is poorly suited to a metal with partly filled d bands.", "r²SCAN": 20.7, "HSE06": 20.72, "rev-vdW-DF2": 20.26}], "agreement": {"margin": 0.1, "all methods": {"on_each_member's_sign": {"agree": 3, "disagree": 0}, "on_each_pair's_order": {"agree": 3, "disagree": 0}}, "HSE06 against r²SCAN": {"on_each_member's_sign": {"agree": 3, "disagree": 0}, "on_each_pair's_order": {"agree": 3, "disagree": 0}, "mean_difference": 0.1, "mean_absolute_difference_as_percent_of_the_mean_size": 0.7, "mean_absolute_difference_in_changes_between_members_as_percent_of_their_mean_size": 1.7}, "rev-vdW-DF2 against r²SCAN": {"on_each_member's_sign": {"agree": 3, "disagree": 0}, "on_each_pair's_order": {"agree": 3, "disagree": 0}, "mean_difference": -0.357, "mean_absolute_difference_as_percent_of_the_mean_size": 2.5, "mean_absolute_difference_in_changes_between_members_as_percent_of_their_mean_size": 1.2}}}]}